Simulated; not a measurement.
{"formula": "KNd2NbO6", "space_group": "C2/m", "property": "large polarons", "method": {"name": "r²SCAN, by Fröhlich's model and Feynman's solution of it, from the band masses, the Born charges and the vibrations at Γ", "program": "our DFT code", "known_error": "In our tests on six simple semiconductors and halides, the electrons' coupling lay within 20% of the value that follows from measurements in five (listed by Devreese, arXiv:cond-mat/0004497) and was half of it in CuCl (whose measured phonon we took from memory), and holes, edges of d or f bands and compounds of Pb, Bi or Po weren't tested; none of those tests used our PAW files with 4f in the core."}, "notes": ["With 4f held in the core, the band edges are those of the other electrons, and the real crystal may have a 4f level between them.", "Masses are in electron masses, at the polar phonons' energy from each band edge, and α is the Fröhlich coupling. The model leaves out short-range forces, which can trap a carrier whatever its α.", "Here k is in the reciprocal vectors of the cell that is given.", "The remaining notes are on the crystal's structure and ground state.", "Nd is calculated as trivalent, with its 4f electrons held in the core, so their moment and levels are left out. Its PAW file is pslibrary's, regenerated with an added f projector that was set by agreement with VASP.", "The gap in r²SCAN is usually too narrow, but the 4f levels that are left out, above all Pr's and Tb's, can really lie inside a wide gap, and make the real one narrower still."], "structure": {"cell": {"a": 12.594, "b": 5.717, "c": 8.751, "beta": 105.9}, "sites": [["K", "4i", 0.1151, 0, 0.4794], ["Nd", "4i", 0.1296, 0, 0.9293], ["Nd", "4i", 0.4111, 0, 0.7958], ["Nb", "4i", 0.3415, 0, 0.298], ["O", "4g", 0, 0.2507, 0], ["O", "4i", 0.325, 0, 0.5], ["O", "8j", 0.0483, 0.2676, 0.7071], ["O", "8j", 0.2359, 0.2331, 0.168]], "relaxed_in": "r²SCAN", "starting_structure": "a calculated one from the Materials Project"}, "values": {"electron_frohlich_coupling": 3.72, "electron_polaron_binding_meV": 246, "electron_polaron_mass_m_e": 4.5, "hole_frohlich_coupling": 4.25, "hole_polaron_binding_meV": 281, "hole_polaron_mass_m_e": null, "mean_longitudinal_polar_phonon_meV": 63}, "ground_state": {"method": "r²SCAN", "program": "our DFT code", "energy_above_hull_meV_per_atom": 0, "magnetic_order_without_4f_moments": "none"}, "notes_on_the_results": {"notes": ["ε∞ is 3.87 and ε₀ is 13.5, and 1/ε∞ − 1/ε₀, as a mean over directions, is 0.184. The longitudinal polar modes that screen most lie between 27 and 92 meV. One mean stands for them only roughly.", "Electrons, at the zone-boundary point k = (1, 0, −0.5): the conductivity mass is 1.7, and α uses ⟨√m⟩² = 1.8. Summed over the polar modes, α is 3.72, and with a mean phonon of 63 meV the length √(ħ/2mω) is 5.8 Å. The polaron is bound by 246 meV, and its mass is 4.5. With the band's anisotropy, the coupling adds to the polaron's mass, to first order, as α = 4.24 would in a round band. By direction and band, the masses run from about 1.0 to 4.8 or more, so one mass stands for them only roughly. So heavy a carrier, with so short a length, may really be a small polaron, which this model doesn't describe.", "Holes, at Γ: the conductivity mass is 2.4, and α uses ⟨√m⟩² = 2.3. Summed over the polar modes, α is 4.25, and with a mean phonon of 62 meV the length √(ħ/2mω) is 5.1 Å. The polaron is bound by 281 meV, and its mass is 8.5. With the band's anisotropy, the coupling adds to the polaron's mass, to first order, as α = 5.07 would in a round band. By direction and band, the masses run from about 1.4 to 10 or more, so one mass stands for them only roughly. So heavy a carrier, with so short a length, may really be a small polaron, which this model doesn't describe. The band is no ellipsoid, and by a rough estimate its warping could change the polaron's mass by over a fifth. So the polaron's mass counts as no value. Another valley at the zone-boundary point k = (0.5, 0.5, −0.5), 0.14 eV further from the gap, is left out.", "Each band within 0.12 eV of an edge is calculated out to 0.4 Å⁻¹ from it, and interpolated smoothly between the calculated directions. The conductivity mass is from the carriers' mean squared speed in those bands, by Boltzmann's weights. Their kT is set to two fifths of the phonons' energy, so that a parabolic band's current would be carried at that energy.", "For the coupling and the range of masses, a band is taken as a parabola in each direction, which understates α and the polaron's mass where it flattens further out. Where it doesn't reach the phonons' energy, the parabola is fitted where it comes nearest to that, and is rough. In the coupling, a split-off band counts by its Boltzmann factor at 300 K, or is left out if it's over 0.04 eV away and flat in some direction. A polaron's mass is the conductivity mass times the factor that Feynman's whole solution gives for the ellipsoid that best fits its band."]}, "run_times": {"this_property": ["Our DFT code, r²SCAN DFPT Γ-point phonons, permittivity and Born charges with their ground state (20 atoms, 30 k-points): 8.0 min on 16 vCPUs (AMD EPYC).", "Our DFT code, r²SCAN single point with band energies, 2 runs (20 atoms, 30 k-points, bands at 105 k-points): 16 to 18 s each on 16 vCPUs (AMD EPYC).", "Our DFT code, r²SCAN single point with band energies, 3 runs (20 atoms, 30 k-points, bands at 7 k-points): 14 to 16 s each on 4 vCPUs (AMD EPYC), summing to 45 s.", "Our DFT code, r²SCAN single point with band energies (20 atoms, 30 k-points, bands at 169 k-points): 15 s on 16 vCPUs (Intel Xeon).", "Together these used 2.4 vCPU-hours."]}}